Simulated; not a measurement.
{"formula": "Ti2O3", "space_group": "Pnma", "property": "magnetic ground state among collinear orders", "method": {"name": "r²SCAN+U (U = 1.4 eV on Ti)", "program": "dft", "known_error": "On oxides and halides with a U in our tests, it told rightly whether a magnet has a net moment or is an antiferromagnet in 158 of 184, missed measured ordered moments by 0.3 μB on average, and gave an order to 10 of 11 that really have none. Its competing phases and elements may have used one too. Put on one zero, their energies agreed within 0.13 meV per atom in nine of ten, but about one magnetic run in fifty ended in another state."}, "notes": ["The moments are spins alone, and a site's is that within a sphere whose radius is about 0.4 of its atom's shortest bond.", "A label such as Ti1 counts that element's sites, in the structure's order.", "A real form can lie above another if it is made at high pressure or temperature. DFT can also misrank two forms, as r²SCAN puts rutile above anatase, and hcp Co above bcc.", "A U can give moments to a compound with one d electron that really has none, as it does the metal SrVO₃, and VO₂, whose ions really pair."], "caution": "Some of these results are doubtful; see the notes after them.", "structure": {"cell": {"a": 7.846, "b": 2.881, "c": 8.173}, "sites": [["Ti", "4c", 0.0249, 0.25, 0.1842], ["Ti", "4c", 0.1926, 0.25, 0.5172], ["O", "4c", 0.1213, 0.25, 0.9472], ["O", "4c", 0.29, 0.25, 0.1893], ["O", "4c", 0.4436, 0.25, 0.8749]], "relaxed_in": "r²SCAN+U (U = 1.4 eV on Ti)", "starting_structure": "a calculated one from the Materials Project"}, "values": {"magnetic_order": "antiferromagnetic", "kind_of_order_is_decided_in_this_method": true, "net_moment_μB_per_formula_unit": 0.0, "site_moments_μB": {"Ti1": [0.52, -0.52], "Ti2": [0.46, -0.46]}, "list_of_orders": [{"order": "the ground state's order (spins opposed in all of the Ti1–Ti1 pairs at 2.87 Å, half of the Ti1–Ti2 pairs at 2.96 Å, none at 3.01 Å, none at 3.08 Å, none of the Ti1–Ti1 pairs at 4.08 Å, all of the Ti1–Ti2 pairs at 4.16 Å, all at 4.21 Å and none of the Ti2–Ti2 pairs at 5.46 Å)", "energy_meV_per_magnetic_atom": -10.8}, {"order": "spins opposed in all of the Ti1–Ti1 pairs at 2.87 Å, half of the Ti1–Ti2 pairs at 2.96 Å, none at 3.01 Å, none at 3.08 Å, none of the Ti1–Ti1 pairs at 4.08 Å, all of the Ti1–Ti2 pairs at 4.16 Å, all at 4.21 Å and all of the Ti2–Ti2 pairs at 5.46 Å", "energy_meV_per_magnetic_atom": -10.5}, {"order": "spins opposed in all of the Ti1–Ti1 pairs at 2.87 Å, half of the Ti1–Ti2 pairs at 2.96 Å, none at 3.01 Å, all at 3.08 Å, all of the Ti1–Ti1 pairs at 4.08 Å, all of the Ti1–Ti2 pairs at 4.16 Å, none at 4.21 Å and none of the Ti2–Ti2 pairs at 5.46 Å", "energy_meV_per_magnetic_atom": -9.9}, {"order": "spins opposed in none of the Ti1–Ti1 pairs at 2.87 Å, all of the Ti1–Ti2 pairs at 2.96 Å, all at 3.01 Å, all at 3.08 Å, none of the Ti1–Ti1 pairs at 4.08 Å, all of the Ti1–Ti2 pairs at 4.16 Å, all at 4.21 Å and none of the Ti2–Ti2 pairs at 5.46 Å", "energy_meV_per_magnetic_atom": 0}]}, "ground_state": {"method": "r²SCAN+U", "program": "dft", "energy_above_hull_meV_per_atom": 63}, "notes_on_the_results": {"notes": ["By their coarse meshes of k-points, the list's energies can be several meV off.", "The crystal lies 63 meV per atom above another structure of this formula, one from OQMD in space group Immm.", "Another structure of this formula, one from the Materials Project in space group C2/c, lies 52 meV per atom below the crystal.", "Spins are opposed in all of the Ti1–Ti1 pairs at 2.88 Å and in all of the Ti2–Ti2 pairs at 2.88 Å. The spins form (010) layers 1.4 Å apart, two up and two down. The pairs that O bridges at over 140° are Ti–O–Ti at 4.07 Å (152°), all parallel; and Ti–O–Ti at 4.18 Å (155°) and 4.22 Å (164°), all opposed.", "This is the lowest state found from 53 collinear starts. The list's distances and energies, per Ti, are from rougher runs with fewer k-points, on the structure relaxed from parallel spins. With the two compared states relaxed and with the full k-points, this state lies 16.0 meV per Ti below the state that parallel spins led to. Some spins of a parallel start turned over by themselves, so there is no relaxed parallel state to compare with. The list leaves out further states, from −9.2 up.", "In its magnetic order, a distortion shifts atoms by up to 0.01 Å, which is averaged out in the structure that is given."]}}